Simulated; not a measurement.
{"formula": "GaNb4S8", "space_group": "F-43m", "property": "surface energy and work function", "of": {"face": "(1 1 0)", "termination": "2 S, with Nb at 0.38 Å beneath it as cut"}, "method": {"name": "r²SCAN on a slab", "program": "dft", "known_error": "In our r²SCAN tests, work functions were 0.2 eV too low on average and up to 0.7 (37 faces of 16 crystals), and five elements' mean surface energies within 21% of measurement; compounds' are untested."}, "notes": ["The surface stress is rough: in our test on one face of a metal, it went from 0.8 to 1.9 N/m with the mesh and the thickness.", "The cut isn't flat, but goes round some atoms.", "The cut breaks 11.2 Nb–S (2.66 Å) bonds per nm², for the two new faces together.", "The slab is bare and stoichiometric. A learned potential (PET-OMat) chose its cut and starting positions, from which r²SCAN relaxed it. A reconstruction may have been missed, and no other thickness was tried."], "structure": {"cell": {"a": 10.033}, "sites": [["Ga", "4a", 0, 0, 0], ["Nb", "16e", 0.3949, 0.3949, 0.3949], ["S", "16e", 0.1324, 0.1324, 0.1324], ["S", "16e", 0.6318, 0.6318, 0.6318]], "relaxed_in": "r²SCAN", "starting_structure": "a measured one from the Crystallography Open Database", "slab": {"atoms": 39, "thickness_A": 10.6, "surface_cell": {"a": 7.09, "b": 10.03, "gamma": 90.0}}}, "values": {"surface_energy_J_per_m2": 0.69, "work_function_eV": 4.82, "tensile_surface_stress_averaged_over_directions_N_per_m": 0.3, "outer_atoms_move_out_from_slab_middle_A": {"S": 0.01}}, "ground_state": {"method": "r²SCAN", "program": "dft", "energy_above_hull_meV_per_atom": 22, "magnetic_order": "none"}, "run_times": {"this_property": ["The learned potential PET-OMat, first guess at the structure, which DFT may not use (13 atoms): 9 s on 4 vCPUs (AMD EPYC).", "The learned potential PET-OMat, screening and relaxations of candidate slabs, 3 runs (at most 112 atoms): from 89 s (1 face) to 2.9 min (7 faces) on 16 vCPUs, summing to 6.2 min.", "r²SCAN relaxation in a fixed cell, 3 runs (cell with vacuum, 6 steps): from 29 s (39 atoms, 36 k-points) to 79 s (39 atoms, 24 k-points) on 16 vCPUs (AMD EPYC), summing to 2.3 min.", "r²SCAN single point, 3 runs (cell with vacuum): from 22 s (26 atoms, 64 k-points) to 60 s (39 atoms, 48 k-points) on 16 vCPUs (AMD EPYC), summing to 1.9 min.", "r²SCAN single point, 3 runs (13 atoms): from 1.9 min (768 k-points) to 3.8 min (912 k-points) on 4 vCPUs (AMD EPYC), summing to 7.7 min.", "Together these used 3.3 vCPU-hours.", "These runs were for 3 cuts of its faces together."]}}